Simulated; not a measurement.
{"formula": "Nb5VMo4", "space_group": "P4/mmm", "property": "orbital make-up of the electronic states", "method": {"name": "r²SCAN, with Löwdin's projections of the states", "program": "our DFT code", "known_error": "In our tests on 61 crystals, our DFT code and VASP agreed within 0.05 eV on a centre and 1 point on a share nine times in ten, but another choice of orbitals often changes a share by 10 to 60% of itself, and typically moves a centre by 0.1 eV, or by 0.3 for an early metal's d and 0.7 for a metal's p."}, "notes": ["Our DFT code projects the states on free atoms' orbitals, made orthogonal by Löwdin's method, and our own script averages over energy, so counts and shares are approximate.", "A shell's centre is the mean energy of the middle 80% of its filled states, over all its element's atoms, and its marks are the means around their 10% and 90% points. Its count includes its share of the bonds, so a formally empty shell has one too.", "Energies are from the Fermi level, and states are counted down to −17 eV. A shell may have gaps between its marks, so its centre is a mean and needn't be a level. Weight in a distant band can pull a mark far out, and the centre too.", "Densities of states are of both spins, and are converged to about 5%, except beside narrow peaks and in dips. Those at the Fermi level are averaged over about 0.1 eV, so beside a steep edge they take in its tail.", "The rest of the states lies in shells that aren't named, such as most elements' outer s, or in no orbital, as between the atoms. Most metals' empty p shells aren't projected on, so their neighbours' counts and shares take in part of that weight.", "The remaining notes are on the crystal's structure and ground state.", "r²SCAN can give a metal moments that are too large, or that the real one lacks, and can choose the wrong order."], "structure": {"cell": {"a": 3.217, "c": 16.012}, "sites": [["Nb", "1a", 0, 0, 0], ["Nb", "2g", 0, 0, 0.2006], ["Nb", "2g", 0, 0, 0.4], ["V", "1d", 0.5, 0.5, 0.5], ["Mo", "2h", 0.5, 0.5, 0.1005], ["Mo", "2h", 0.5, 0.5, 0.3021]], "relaxed_in": "r²SCAN", "starting_structure": "a calculated one from the Alexandria database"}, "values": {"filled_shells": {"Nb 4d": {"electrons_per_atom": 4.2, "centre_eV": -2.07, "lower_mark_eV": -3.7, "upper_mark_eV": -0.5}, "V 3d": {"electrons_per_atom": 3.8, "centre_eV": -1.45, "lower_mark_eV": -3.0, "upper_mark_eV": -0.3}, "Mo 4d": {"electrons_per_atom": 5.3, "centre_eV": -2.02, "lower_mark_eV": -3.7, "upper_mark_eV": -0.5}}, "states_at_the_fermi_level_per_eV_per_atom": 0.76, "mean_states_per_eV_per_atom_in_ranges_from_the_fermi_level": {"−1.5 to 0 eV": 1.26, "−0.3 to 0 eV": 0.84, "0 to 0.3 eV": 0.71, "0 to 1.5 eV": 0.54}, "shares_at_the_fermi_level_percent": {"Nb 4d": 37, "Mo 4d": 32, "V 3d": 16, "the rest": 16}, "states_at_the_fermi_level_per_eV_per_atom_of_its_element": {"Nb 4d": 0.56, "V 3d": 1.19, "Mo 4d": 0.6}}, "ground_state": {"method": "r²SCAN", "program": "our DFT code", "energy_above_hull_meV_per_atom": 26, "magnetic_order": "antiferromagnetic"}, "notes_on_the_results": {"notes": ["Within 1.5 eV of the Fermi level the density of states, per eV and atom and averaged over about 0.1 eV, is highest (1.77) at −0.75 eV. It stays above half of that from −2.43 to −0.23 eV, which reaches beyond those 1.5 eV. Within 1.5 eV of the Fermi level it is lowest (0.36) at +1.20 eV."]}, "run_times": {"this_property": ["Our DFT code, r²SCAN single point with density of states (20 atoms, 192 k-points, 900-point k-mesh for the density of states, spin-polarised): 88 s on 16 vCPUs (AMD EPYC)."]}}